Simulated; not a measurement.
{"formula": "Cu2ZnSnSeS3", "space_group": "P1", "property": "point defect", "of": {"defect": "Mn on Sn's site"}, "method": {"name": "DD-RSH-CAM supercell at one k-point, with the atoms held where r²SCAN left them after a search in PBEsol, and corrected for its size", "program": "VASP 6.6.1, with our DFT code for the band gap and the permittivities, and pydefect 0.10.1 for the correction", "known_error": "Only four levels of V to Ni in semiconductors were checked, which were 0.5 eV from measured ones on average and up to 1.2."}, "notes": ["Those differ slightly, which adds to the error of any difference between the runs, and can by itself fail a check.", "Charges from +3 to −3 were calculated, in a supercell of 48 atoms whose images lie 10.3 Å apart. There, at one mean-value k-point, away from Γ, VASP relaxed 39 defect structures with PBEsol, and then, with r²SCAN, the best at each charge that the defect held. A relaxation stops, often at its first step in the second functional, once it is predicted to gain under 4 meV more in the first or 8 meV in the second, and that gain is counted. One that runs out of steps may have up to 50 meV left. The size correction (after Kumagai and Oba) uses a static permittivity of 11.3 to 12.0 by axis, from our DFT code's perturbation theory with r²SCAN. That functional gives this crystal a direct gap of only 0.37 eV, so the permittivity is a rough one, from a coarse k-mesh that avoids the points of high symmetry.", "Only the nearest neighbours are listed, so longer bonds may be left out.", "The remaining notes are on the crystal's structure and ground state.", "r²SCAN puts Cu's and Ag's filled d levels too high, so such a compound's gap is typically 0.6 to 1.1 eV too narrow, and can close."], "caution": "Some of these results are doubtful; see the notes after them.", "values": {"host_band_gap_eV": 1.54, "stable_charges": null, "transition_levels": [{"charges": "+3/+1", "above_valence_band_eV": null, "below_conduction_band_eV": null}, {"charges": "+1/0", "above_valence_band_eV": null, "below_conduction_band_eV": null}, {"charges": "0/-2", "above_valence_band_eV": null, "below_conduction_band_eV": null}]}, "structure": {"cell": {"a": 5.484, "b": 5.479, "c": 6.722, "alpha": 114.16, "beta": 114.22, "gamma": 89.84}, "sites": [["Cu", "1a", 0, 0, 0], ["Cu", "1a", 0.2061, 0.736, 0.4715], ["Zn", "1a", 0.4732, 0.5179, 0.9916], ["Sn", "1a", 0.7311, 0.2601, 0.4845], ["Se", "1a", 0.5979, 0.1151, 0.7468], ["S", "1a", 0.1143, 0.6496, 0.7428], ["S", "1a", 0.3364, 0.3847, 0.2277], ["S", "1a", 0.8604, 0.8702, 0.2272]], "relaxed_in": "r²SCAN", "starting_structure": "a calculated one from the Materials Project"}, "ground_state": {"method": "r²SCAN", "program": "our DFT code", "energy_above_hull_meV_per_atom": 13, "magnetic_order": "none"}, "notes_on_the_results": {"notes": ["VASP then ran DD-RSH-CAM on five of the defect's structures and on the perfect cell, with the atoms held. Those are the states that were stable in r²SCAN or might become so, with any other spin that lay lowest in PBEsol but that neither of the two could hold, and the hybrid hasn't tested any other charge. The valence-band top is the perfect cell's highest level, moved by r²SCAN's step from its k-point to the true top, and the gap of 1.5 eV is DD-RSH-CAM's by our DFT code. These values leave out spin–orbit coupling, which hardly changes the ground state's gap. DD-RSH-CAM's share of exact exchange falls from 100% at short range to 10% at long range, which is the inverse of the crystal's electronic permittivity, and is half way between at 0.4 Å. In our tests DD-RSH-CAM gives Cu₂O its measured gap, but makes those of CuCl, CuBr and CuI 0.5 to 0.8 eV too wide.", "As the Fermi level rises through the gap, the defect's charge seems to go from +3 to +1, then 0, then −2. (+3/+1) isn't settled: at a charge of +2, a further electron may well be held like the one before it, but this method can't show by how much. Whatever that state's energy, the charges +3 and +1 cross 0.05 eV above the valence-band top and 1.50 eV below the conduction-band bottom. The charge of +1 may not be stable at all, since the state at a charge of +2 may lie lower. (+1/0) isn't settled, and came out 0.51 eV above the valence-band top and 1.03 eV below the conduction-band bottom. (0/−2) isn't settled, and came out 0.92 eV above the valence-band top and 0.63 eV below the conduction-band bottom. It takes more than one electron at once, but there the charge −1 lies 0.03 eV higher, so near that a negative U isn't shown.", "Counting from the valence-band top, the study from r²SCAN's energies, in HSE06's gap of 1.2 eV, has (0/−1) at 0.70 eV; (−1/−2) at 1.15 eV. That puts (0/−1) 0.46 eV and (−1/−2) 0.01 eV below HSE06's conduction-band bottom.", "At a charge of +3, with two unpaired electrons and 48% of the atoms' spin on one Mn, it has 3 S at 2.22 Å and 1 Se at 2.35 Å, where Sn had 3 S at 2.45 Å and 1 Se at 2.55 Å. At a charge of +1, with two unpaired electrons and 62% of the atoms' spin on one Mn, it has 3 S at 2.35 Å and 1 Se at 2.47 Å, where Sn had 3 S at 2.45 Å and 1 Se at 2.55 Å. At a charge of 0, with three unpaired electrons and 71% of the atoms' spin on one Mn, it has 3 S at 2.35 Å and 1 Se at 2.49 Å, where Sn had 3 S at 2.45 Å and 1 Se at 2.55 Å. At a charge of −2, with five unpaired electrons and 98% of the atoms' spin on one Mn, it has 3 S at 2.41 Å and 1 Se at 2.54 Å, where Sn had 3 S at 2.45 Å and 1 Se at 2.55 Å.", "At a charge of +3, DD-RSH-CAM leaves a force of 3.4 eV/Å, net of any in the perfect cell, on an atom, so that state might gain up to some tenths of an eV by relaxing.", "Where Mn has a partly filled d or f shell, its levels are less sure, since its structures and spins come from semilocal functionals, and a hybrid too can misplace such a shell. At a charge of +3, +1 and 0 the host's own atoms have taken moments in the hybrid, which the runs without spin lack. That can make it far too stable, so these levels and energies can't be trusted."]}, "run_times": {"this_property": ["Our DFT code, r²SCAN DFPT permittivity and Born charges with their ground state (8 atoms, 294 k-points, further k-points of its own for the field's response): 3.7 min on 16 vCPUs (AMD EPYC).", "Our DFT code, RPA@r²SCAN dielectric matrix at one q-point with its ground state (8 atoms, 4 k-points, 687 empty bands, 150 eV screening cutoff): 18 s on 16 vCPUs (AMD EPYC).", "Our DFT code, DD-RSH-CAM single point (8 atoms, 100 k-points): 3.1 min on 16 vCPUs (AMD EPYC).", "Our DFT code, DD-RSH-CAM's screened stand-in single point with band energies (8 atoms, 100 k-points, bands at 2 k-points): 3.2 min on 16 vCPUs (AMD EPYC).", "Our DFT code, r²SCAN single point (8 atoms, 72 k-points): 13 s on 4 vCPUs (AMD EPYC).", "Our DFT code, HSE06 single point with band energies (8 atoms, 100 k-points, bands at 2 k-points): 2.4 min on 16 vCPUs (AMD EPYC).", "Our DFT code, r²SCAN single point with band energies (8 atoms, 160 k-points, bands at 4 k-points): 27 s on 4 vCPUs (AMD EPYC).", "Our DFT code, r²SCAN DFPT permittivity and Born charges with their ground state (8 atoms, 4×4×4 k-mesh): 95 s on 16 vCPUs (AMD EPYC).", "Our DFT code, r²SCAN DFPT Γ-point phonons with their ground state (8 atoms, 4×4×4 k-mesh): 40 s on 16 vCPUs (AMD EPYC).", "pydefect, finite-size charge corrections, 46 runs: 2 to 4 s each on 4 vCPUs, summing to 1.9 min.", "Its runs, timed or not, include those on the perfect crystal, and the semilocal search for the defect's structures."]}}